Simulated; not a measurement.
{"formula": "BaB2C2", "space_group": "I4/mcm", "property": "band gap under pressure", "method": {"name": "r²SCAN, from cells of slightly less and more volume with the shape and atoms relaxed, at 0 K", "program": "dft", "known_error": "In our tests of r²SCAN on nine mostly stiff crystals without moments, the gap's dE/d ln V was on average 1.0 eV from the measured one and its dE/dP 7 meV per GPa, though a soft crystal's error per GPa can be many times that."}, "caution": "Some of these results are doubtful; see the notes after them.", "values": {"gap_slope_with_pressure_meV_per_GPa": -14.8, "gap_slope_with_log_volume_eV": 1.7, "least_direct_gap_slope_with_log_volume_eV": 0.17, "hydrostatic_bulk_modulus_GPa": 115}, "structure": {"cell": {"a": 5.424, "c": 9.043}, "sites": [["Ba", "4a", 0, 0, 0.25], ["B", "8h", 0.1403, 0.6403, 0], ["C", "8h", 0.3425, 0.8425, 0]], "relaxed_in": "r²SCAN", "starting_structure": "a calculated one from the Open Quantum Materials Database"}, "ground_state": {"method": "r²SCAN", "program": "dft", "energy_above_hull_meV_per_atom": 29, "band_gap_eV": 0.13, "magnetic_order": "none"}, "notes_on_the_results": {"notes": ["With 1% less and more volume (steps of 0.01 in ln V), and the shape and atoms relaxed, the pressure changes by +1.17 and −1.12 GPa, which is a bulk modulus of 115 GPa. Each 1% of volume changes a by 0.21% and c by 0.58%.", "The r²SCAN gap changes by −17 meV when squeezed and by +17 meV when stretched, so dE/d ln V is 1.70 eV and dE/dP is −14.8 meV per GPa.", "The least direct gap changes by −2 meV when squeezed and by +2 meV when stretched, so its dE/d ln V is 0.17 eV and its dE/dP is −1.4 meV per GPa.", "A slope of under 1 eV in the volume is within the method's error, so even its sign is unsure.", "The remaining notes are on the crystal's structure and ground state.", "In r²SCAN, a gap as narrow as this crystal's is often half the real one, or less."]}, "run_times": {"this_property": ["r²SCAN relaxation in a fixed cell, 5 runs (10 atoms, 288 k-points): from 11 s (1 step) to 22 s (4 steps) on 4 vCPUs (Intel Xeon), summing to 78 s.", "r²SCAN single point with band energies, 3 runs (10 atoms, 200 k-points, bands at 92 k-points): 26 s each on 4 vCPUs (Intel Xeon), summing to 78 s.", "Together these used 10 vCPU-minutes."]}}